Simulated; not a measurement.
{"formula": "La2CoF8", "space_group": "C2/m", "property": "effective masses", "method": {"name": "r²SCAN+U without spin–orbit coupling or phonons, as the bare bands' conductivity masses, averaged over each edge's carriers at 300 K", "program": "The DFT code and BoltzTraP2 26.3.1"}, "notes": ["A carrier's mass is the harmonic mean over directions.", "The distance to the next band is the least at one k-point, among the states within 0.1 eV of the edge.", "A density-of-states mass is that of one band with both spins which would hold as many carriers.", "The moments are held in their order, which a real crystal may have lost at 300 K. Another order, even of nearly the same energy, can halve or double a heavy mass.", "Values are capped at 50 mₑ. A heavier mass is only rough, and the interpolation's noise can make it far too light.", "These masses can depend strongly on the U, and with the same U two codes differed by a quarter in one of our tests. Real carriers in such a crystal may hop as small polarons, which are left out.", "Coordinates of k are in the reciprocal axes of the conventional cell.", "The remaining notes are on the crystal's structure and ground state.", "In our tests on five chlorides and bromides, the gap in r²SCAN with a U was up to 1.5 eV too narrow. We have tested no fluoride, whose gap may be several eV too narrow.", "r²SCAN+U can choose the wrong magnetic order, or give one to a crystal that really has none."], "caution": "Some of these results are doubtful; see the notes after them.", "values": {"electron_mass_mₑ": 27, "electron_masses_by_direction_mₑ": {"at 23° from [10−1]": 20, "at 18° from [101]": 28, "along b": 40}, "electron_density_of_states_mass_mₑ": 9.2, "effective_density_of_conduction_states_at_300_K_per_cm3": 7e+20, "conduction_bottom_at": "zone-boundary point k = (0, 0, 0.5)", "distance_to_the_next_conduction_band_of_its_spin_eV": 0.67, "distance_to_the_conduction_bottom_of_the_other_spin_eV": 0.76, "hole_mass_mₑ": "over 50", "hole_masses_by_direction_mₑ": {"at 3° from c": "over 50", "at 3° from the normal to the bc plane": "over 50", "along b": "over 50"}, "hole_density_of_states_mass_mₑ": 27, "effective_density_of_valence_states_at_300_K_per_cm3": 3.5e+21, "valence_top_at": "zone-boundary point k = (1, 0, 0)", "distance_to_the_next_valence_band_of_its_spin_eV": 0.2, "distance_to_the_valence_top_of_the_other_spin_eV": 0.81}, "structure": {"cell": {"a": 10.017, "b": 7.49, "c": 4.744, "beta": 109.25}, "sites": [["La", "4i", 0.3225, 0, 0.6277], ["Co", "2a", 0, 0, 0], ["F", "4i", 0.1275, 0, 0.767], ["F", "4i", 0.4173, 0, 0.1959], ["F", "8j", 0.1416, 0.187, 0.267]], "relaxed_in": "r²SCAN+U (U = 2.3 eV on Co)", "starting_structure": "a calculated one from the Alexandria database"}, "ground_state": {"method": "r²SCAN+U", "program": "dft", "energy_above_hull_meV_per_atom": 78, "magnetic_order": "ferromagnetic", "kind_of_order_is_decided_in_this_method": false}, "notes_on_the_results": {"notes": ["Holes, whose edge lies at the zone-boundary point k = (1, 0, 0): 93 mₑ at 3° from c, 320 at 3° from the normal to the bc plane and 490 along b, with a harmonic mean of 190. Their density-of-states mass, that of one band with both spins which would hold as many carriers as all their valleys do, is 27.1 mₑ. At the edge's own wavevector, the next band of its spin lies 0.28 eV lower. Among the states within 0.1 eV of the edge, that vertical distance falls to about 0.20 eV. The other spin's edge lies about 0.81 eV lower.", "The remaining notes are on the crystal's structure and ground state.", "The magnetic order is undecided, since the lowest states are too close to rank with confidence.", "The gap depends on the order: in r²SCAN+U and on the same k-points, another state, with opposed spins and no net moment, has a gap that is 0.05 eV wider."], "on_the_method": {"known_error": "We have no test on magnets or on bands as narrow as its electrons' and holes', whose masses depend strongly on the functional and the U, and whose real carriers often hop as small polarons."}}, "run_times": {"this_property": ["r²SCAN+U single point with band energies, 5 runs (11 atoms, 224 k-points, spin-polarised): from 10 s (bands at 1 k-point) to 28 s (bands at 320 k-points) on 16 vCPUs (AMD EPYC), summing to 89 s.", "BoltzTraP2, band interpolation and Boltzmann transport (11 atoms, 3 bands, 89 irreducible k-points): 3 s on 4 vCPUs (AMD EPYC).", "Together these used 24 vCPU-minutes."]}}